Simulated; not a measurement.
{"material": "amorphous In₆₆Sn₃₄ oxide", "family": "amorphous oxide semiconductors", "design": {"base": "In", "second": "Sn", "second_percent": 34, "third": null, "third_percent": 0, "fourth": null, "fourth_percent": 0}, "nominal_atomic_percent": {"In": 24.72, "O": 62.55, "Sn": 12.73}, "method": "One cell of this glass, which learned potentials quenched from the melt and DFT then relaxed. One cell's values scatter about the glass's. Springs kept the hot anions from pairing. So fast a quench leaves more disorder than a real glass has, and the composition may really crystallise or unmix. VASP then calculated the cells in r²SCAN+rVV10 at one k-point, without spin. A cell counts as relaxed if no force is over 0.15 eV/Å. A learned potential proposes how the ions follow a strain or a field, and directions in which it slides are pinned. That can leave one cell's modulus a fifth too high. The moduli are Voigt's averages, an upper bound. Neighbours are counted within 1.32 times the cation's usual distance to its three nearest anions, and their means are over the cations. The mean bond length averages each kind of bond's median. The formation energy is from the elements' crystals and molecules, whose runs had their own cutoff and k-meshes, with no correction. The electrons' responses are plain r²SCAN's. ε∞ is from our DFT code, by perturbation theory on a 3×3×3 mesh, with the cells as VASP had relaxed them. The ions' part of κ is VASP's, with Born charges from a finite field at one k-point. The spectrum is VASP's, of independent electrons on a 3×3×3 mesh, with the empty bands raised by HSE06's shift. Tauc's line is fitted where α is 30,000 to 200,000 per cm, and no gap is given where it ends well below the cells' lowest transitions. The index is at 633 nm, from our DFT code's ε∞, with that spectrum's dispersion.", "check_against_measurements": {"summary": "Against measurements on dense films and bulk glasses of oxides and oxynitrides, this method's mean error, and its root-mean-square error in a change, were: density 1% low and 5% (45 cases); Young's modulus 18% low and 21% (29 cases); index 1% high and 3% (34 cases); dielectric constant κ 3% low and 37% (76 cases); Tauc gap 13% low and 23% (31 cases, and 1 with no value). Over amorphous materials of all sorts, they were 1% high and 2% for 50 bond lengths, and 1% high and 13% for 53 coordination numbers. No formation energy or thermal conductivity was compared. Those cases had ε∞ from VASP's finite field at one k-point, so the index and κ with our DFT code's ε∞ haven't been compared with measurements.", "properties": {"density": {"bar": "met", "least_change_taken_as_resolved": "12%"}, "Young's modulus": {"bar": "missed, with an error in a change of 21% (23% among films), against a bar of 11% and 64% for predicting no change", "least_change_taken_as_resolved": "26%"}, "refractive index": {"bar": "missed, with an error in a change of 4.1% among films, against a bar of 3.5% and 19% for predicting no change", "least_change_taken_as_resolved": "7%"}, "dielectric constant κ": {"bar": "missed, with an error in a change of 37% (45% among films), against a bar of 15% and 90% for predicting no change", "least_change_taken_as_resolved": "57%"}, "mean bond length": {"bar": "missed, with an error in a change of 2.7% among films, against a bar of 2% and 22% for predicting no change", "least_change_taken_as_resolved": "4%"}, "mean coordination number": {"bar": "missed, with an error in a change of 13% (15% among films), against a bar of 10% and 69% for predicting no change", "least_change_taken_as_resolved": "17%"}}}, "atoms_in_the_cell": {"In": 24, "O": 62, "Sn": 13}, "density_g_per_cm3": 6.661, "youngs_modulus_gpa": 116.618, "mean_coordination": 5.676, "mean_bond_length_angstrom": 2.125, "formation_energy_ev_per_atom": -1.77, "static_dielectric_constant": 14.816, "refractive_index": 2.156, "bulk_modulus_gpa": 110.863, "shear_modulus_gpa": 44.017, "electronic_dielectric_constant": 4.37, "hse06_gap_between_levels_at_gamma_ev": 2.176, "failures": [], "structure_from_the_learned_potential": {"cubic_cell_side_angstrom": 10.979, "positions_angstrom": {"In": [[8.454, 7.537, 6.505], [9.44, 4.053, 7.086], [0.89, 3.909, 4.421], [5.265, 8.237, 5.758], [10.355, 7.806, 9.143], [3.523, 1.43, 9.94], [7.495, 5.713, 9.725], [2.463, 2.47, 1.829], [1.722, 4.243, 9.787], [3.696, 5.47, 3.673], [4.686, 4.732, 0.473], [6.523, 7.304, 2.217], [0.566, 10.361, 10.515], [10.24, 9.173, 2.332], [4.136, 6.625, 8.694], [0.719, 1.668, 7.546], [5.946, 10.235, 8.071], [2.681, 0.872, 4.807], [1.374, 6.297, 6.744], [5.013, 10.81, 2.416], [3.307, 3.503, 6.698], [9.389, 6.183, 1.068], [8.192, 4.269, 3.841], [7.777, 9.464, 0.181]], "O": [[9.418, 0.046, 3.847], [8.195, 1.929, 9.759], [2.602, 7.114, 2.526], [5.495, 5.772, 9.906], [6.857, 2.924, 2.731], [8.791, 4.502, 10.935], [2.181, 4.309, 2.762], [9.905, 8.988, 10.933], [7.022, 9.169, 6.393], [9.242, 8.506, 4.744], [7.794, 10.042, 9.179], [10.572, 7.569, 6.951], [7.602, 4.198, 8.112], [5.153, 3.659, 7.725], [8.149, 5.939, 2.716], [2.853, 5.804, 10.836], [10.779, 3.813, 8.796], [7.273, 3.151, 5.416], [1.415, 10.85, 6.435], [9.458, 10.183, 6.799], [8.017, 5.608, 5.746], [5.192, 5.656, 2.2], [6.347, 8.417, 3.964], [6.35, 0.314, 4.045], [8.554, 6.971, 8.528], [5.542, 6.535, 7.051], [1.637, 2.492, 5.826], [0.757, 3.048, 0.352], [5.335, 0.925, 9.265], [7.092, 1.056, 7.394], [5.009, 4.272, 4.899], [3.889, 7.298, 4.673], [0.051, 10.963, 1.47], [3.39, 3.154, 0.109], [8.155, 9.156, 2.253], [4.914, 8.685, 9.396], [3.502, 10.179, 3.835], [6.657, 0.247, 1.001], [0.124, 6.292, 10.488], [1.964, 8.786, 0.338], [6.14, 3.258, 10.694], [7.635, 7.25, 0.33], [2.44, 5.09, 5.374], [1.264, 1.66, 3.319], [1.761, 8.328, 5.869], [0.497, 9.464, 8.614], [2.377, 7.578, 8.3], [2.643, 5.063, 8.062], [9.735, 1.984, 7.001], [2.689, 10.537, 9.425], [4.179, 1.804, 3.048], [10.838, 4.955, 5.949], [10.89, 7.164, 2.09], [3.587, 0.26, 0.792], [2.373, 2.432, 8.541], [4.308, 1.752, 5.805], [10.018, 3.248, 3.609], [4.221, 9.708, 6.889], [9.2, 2.04, 1.181], [5.146, 8.916, 1.367], [0.704, 9.451, 3.847], [10.606, 0.993, 9.4]], "Sn": [[7.22, 2.115, 0.925], [10.32, 1.41, 2.756], [9.968, 2.855, 10.399], [10.879, 9.334, 5.758], [3.83, 9.409, 10.888], [5.693, 2.274, 4.402], [7.764, 9.853, 4.262], [6.475, 2.49, 8.715], [8.882, 0.502, 8.167], [2.485, 8.497, 3.936], [2.37, 9.465, 7.689], [6.306, 4.755, 6.431], [1.526, 6.905, 0.873]]}}, "structure_relaxed_by_dft": {"cubic_cell_side_angstrom": 10.967, "positions_angstrom": {"In": [[8.445, 7.524, 6.496], [9.432, 4.056, 7.078], [0.888, 3.905, 4.408], [5.266, 8.235, 5.749], [10.352, 7.789, 9.131], [3.514, 1.433, 9.927], [7.481, 5.703, 9.716], [2.463, 2.455, 1.823], [1.712, 4.244, 9.774], [3.692, 5.463, 3.67], [4.678, 4.725, 0.482], [6.515, 7.298, 2.218], [0.562, 10.353, 10.497], [10.248, 9.152, 2.313], [4.126, 6.621, 8.693], [0.713, 1.657, 7.531], [5.942, 10.217, 8.069], [2.679, 0.873, 4.807], [1.372, 6.292, 6.727], [5.011, 10.794, 2.42], [3.296, 3.5, 6.701], [9.379, 6.16, 1.076], [8.184, 4.264, 3.844], [7.774, 9.447, 0.177]], "O": [[9.415, 0.073, 3.874], [8.182, 1.923, 9.731], [2.608, 7.109, 2.52], [5.484, 5.772, 9.906], [6.845, 2.926, 2.73], [8.776, 4.484, 10.929], [2.176, 4.306, 2.738], [9.906, 8.967, 10.928], [7.022, 9.158, 6.4], [9.238, 8.491, 4.733], [7.797, 10.031, 9.17], [10.563, 7.562, 6.936], [7.591, 4.193, 8.104], [5.138, 3.657, 7.729], [8.132, 5.931, 2.716], [2.863, 5.805, 10.816], [10.76, 3.816, 8.787], [7.267, 3.142, 5.424], [1.413, 10.838, 6.419], [9.448, 10.188, 6.767], [8.0, 5.607, 5.732], [5.192, 5.653, 2.204], [6.344, 8.425, 3.955], [6.361, 0.325, 4.037], [8.554, 6.945, 8.515], [5.534, 6.528, 7.049], [1.628, 2.496, 5.821], [0.75, 3.035, 0.355], [5.326, 0.914, 9.265], [7.067, 1.049, 7.37], [5.011, 4.271, 4.896], [3.892, 7.285, 4.675], [0.073, 10.955, 1.468], [3.377, 3.157, 0.101], [8.164, 9.171, 2.251], [4.913, 8.683, 9.394], [3.51, 10.165, 3.843], [6.639, 0.237, 0.993], [0.133, 6.266, 10.469], [1.954, 8.767, 0.333], [6.12, 3.248, 10.686], [7.631, 7.243, 0.333], [2.438, 5.084, 5.361], [1.265, 1.654, 3.322], [1.765, 8.314, 5.859], [0.485, 9.464, 8.592], [2.368, 7.576, 8.305], [2.632, 5.065, 8.05], [9.715, 1.99, 6.983], [2.679, 10.528, 9.415], [4.176, 1.806, 3.052], [10.811, 4.966, 5.92], [10.885, 7.133, 2.102], [3.565, 0.267, 0.803], [2.363, 2.429, 8.53], [4.303, 1.75, 5.811], [10.01, 3.258, 3.57], [4.213, 9.697, 6.887], [9.18, 2.002, 1.171], [5.121, 8.897, 1.376], [0.714, 9.437, 3.832], [10.592, 0.993, 9.387]], "Sn": [[7.203, 2.109, 0.929], [10.314, 1.407, 2.746], [9.951, 2.843, 10.384], [10.87, 9.324, 5.741], [3.819, 9.402, 10.881], [5.688, 2.269, 4.409], [7.771, 9.853, 4.258], [6.461, 2.482, 8.704], [8.863, 0.505, 8.143], [2.494, 8.486, 3.931], [2.363, 9.456, 7.682], [6.297, 4.752, 6.432], [1.526, 6.884, 0.873]]}}, "run_times": ["melt and quench on the learned potential PET-MAD-S 1.6, 6 runs (96 to 104 atoms): 5,874 to 13,411 s each on 4 vCPUs (Intel Xeon).", "r²SCAN response to a field in our DFT code, 4 runs (96 to 104 atoms): 30 to 37 s each on one H100."]}